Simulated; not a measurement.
{"formula": "Sc3ZrGe2C2", "space_group": "P3m1", "property": "optical response and colour of a metal", "method": {"name": "r²SCAN", "program": "dft", "known_error": "In our tests on 21 metals, its reflectance near 633 nm missed the measured one by 4 percentage points in the median, but by 19 to 28 in copper, TiN and AuAl₂, and in an earlier test by 38 in VN."}, "notes": ["The spectrum is that of independent particles, without local fields or spin–orbit coupling. The free electrons' damping isn't calculated, but taken as 0.1 eV. The transitions between bands are smeared by 0.1 eV, and their lifetimes, which would smooth peaks and dips, are left out.", "A reflectance is a flat surface's at normal incidence, and the colour is that of its mirror reflection in daylight. They and ε are means over polarisations. The film is free-standing and has that mean ε, and the sunlight is AM1.5G. The sphere is far smaller than the wavelength, and a value for a range is a mean over photon energy.", "The lowest plasmon is taken as the first energy at which ε₁ rises through zero with an ε₂ under 2, or under 5 if that zero is sharp. The strongest peak of energy loss can lie far higher. Over 8 eV ε₁ often grazes zero, so the plasmon can be many eV wide, and another zero could have counted. Its energy hasn't been tested against measurement."], "structure": {"cell": {"a": 3.33, "c": 13.828}, "sites": [["Sc", "1a", 0, 0, 0], ["Sc", "1a", 0, 0, 0.3213], ["Sc", "1b", "1/3", "2/3", 0.4991], ["Zr", "1b", "1/3", "2/3", 0.8179], ["Ge", "1a", 0, 0, 0.6599], ["Ge", "1b", "1/3", "2/3", 0.1594], ["C", "1c", "2/3", "1/3", 0.4106], ["C", "1c", "2/3", "1/3", 0.9067]], "relaxed_in": "r²SCAN", "starting_structure": "a calculated one from the Open Quantum Materials Database"}, "values": {"unscreened_plasma_energy_of_free_electrons_eV": 4.31, "least_unscreened_plasma_energy_over_polarisations_eV": 0.79, "polarisation_of_plasmon_and_onset": "across c", "lowest_plasmon_eV": 17.25, "interband_onset_eV": 0.33, "reflectance_percent": {"450 nm": 48, "550 nm": 56, "633 nm": 55, "650 nm": 55}, "permittivity_at_633_nm": {"ε1": 0.33, "ε2": 20}, "interband_ε2": {"0.5 eV": 13, "0.75 eV": 16, "1 eV": 14, "1.25 eV": 19, "1.5 eV": 23, "2 eV": 20, "3 eV": 10, "5 eV": 7.9}, "colour_CIELAB": {"L*": 79, "a*": -2, "b*": 7, "C*": 7}, "sunlight_absorbed_by_an_opaque_piece_percent": 47, "daylight_through_a_10_nm_film_percent": 26, "width_of_hyperbolic_range_eV": 0.26, "absorption_of_a_small_sphere_in_water_um2_per_um3": {"400 to 700 nm": 17, "700 to 1350 nm": 4.6}, "mean_interband_ε2_from_800_to_2500_nm": 17}, "ground_state": {"method": "r²SCAN", "program": "dft", "energy_above_hull_meV_per_atom": 62, "magnetic_order": "none"}, "notes_on_the_results": {"notes": ["The free electrons' plasma energy is 4.31 eV (5.2 across c and 0.8 along c). The plasmon is given for light polarised across c, where the crystal conducts best. That polarisation's ε₁ first rises through zero at 0.96 eV, but with an ε₂ of 17 that is too damped to count as a plasmon. The lowest zero that is sharp, or has little loss, is the plasmon at 17.25 eV.", "Up to 8 eV, the mean ε₂ of the transitions between bands has local peaks of 19 at 0.7 eV and 27 at 1.6 eV. For light polarised across c, the ε₂ of the transitions between bands first reaches 1 at 0.33 eV. A clear window, in which it stays under 1 just above the plasmon, is looked for only where the plasmon lies under 5 eV.", "At 633 nm, by axis, ε is −5.5 + 23i across c and 12 + 14i along c. Depending on the polarisation, it reflects 61% across c and 43% along c, a contrast of 18 points.", "The absorption of a small sphere of it in water has no strong, clear peak between 0.5 and 5 eV, but rises to 57 μm² per μm³ by 5 eV. The sphere's plasmon needs ε₁ near −3.5 and a small ε₂.", "From 0.3 eV, the lowest energy that is looked at, to 0.56 eV the crystal is hyperbolic: ε₁ is negative for one polarisation and positive for another, and in both larger in size than ε₂. The loss matters least at 0.39 eV, where ε is −136 + 46i across c and 39 + 12i along c. Its upper end is set by the positive ε₁, and just beyond it ε is 27 + 27i along c."]}, "run_times": {"this_property": ["r²SCAN single point with independent-particle optics (8 atoms, 676 k-points, 102 bands, k·p interpolation between the k-points): 91 s on 4 vCPUs (AMD EPYC)."]}}